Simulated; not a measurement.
{"formula": "PbS", "space_group": "Cmcm", "property": "band gap under pressure", "method": {"name": "r²SCAN+rVV10, from cells of slightly less and more volume with the shape and atoms relaxed, at 0 K", "program": "dft", "known_error": "In our tests of r²SCAN on nine mostly stiff crystals without moments, the gap's dE/d ln V was on average 1.0 eV from the measured one and its dE/dP 7 meV per GPa, though a soft crystal's error per GPa can be many times that."}, "notes": ["Its molecules, chains or layers are only weakly bound to one another, so the modulus, and any slope per GPa, is rough.", "The slopes leave out spin–orbit coupling, which can change them.", "The remaining notes are on the crystal's structure and ground state.", "Without spin–orbit coupling, the gap in r²SCAN+rVV10 of a compound of Pb, Bi or Po can be far wider than the real one, as it is in PbTe and Bi₂Te₃.", "With spin–orbit coupling a gap in r²SCAN+rVV10 is usually too narrow, so it needn't be nearer the real one than the gap without."], "caution": "Some of these results are doubtful; see the notes after them.", "structure": {"cell": {"a": 4.13, "b": 11.734, "c": 4.258}, "sites": [["Pb", "4c", 0, 0.1276, 0.25], ["S", "4c", 0, 0.3562, 0.25]], "relaxed_in": "r²SCAN+rVV10", "starting_structure": "a calculated one from the Materials Project"}, "values": {"gap_slope_with_pressure_meV_per_GPa": -17.0, "gap_slope_with_log_volume_eV": 0.65, "least_direct_gap_slope_with_log_volume_eV": 1.74, "hydrostatic_bulk_modulus_GPa": 37.9}, "measured": ["Measured on PbS (rock salt, Fm-3m): bulk modulus 59.33 GPa (single crystal, from stiffness constants).", "Measured on PbS (Fm-3m): bulk modulus 62.2 GPa (300 K).", "Measured on PbS (alpha, rock salt (B1), Fm-3m): bulk modulus 51 GPa (angle-dispersive powder XRD in DAC).", "Measured on PbS (galena, B1 (rock-salt), Fm-3m): pressure slope of the gap -91 meV/GPa (298 K).", "Measured on PbS (Fm-3m): pressure slope of the gap -91 meV/GPa (295 K, direct gap, optical absorption edge)."], "ground_state": {"method": "r²SCAN+rVV10", "program": "dft", "energy_above_hull_meV_per_atom": 19, "band_gap_eV": 1.33, "band_gap_with_spin_orbit_eV": 1.05, "magnetic_order": "none"}, "notes_on_the_results": {"notes": ["With 2% less and more volume (steps of 0.02 in ln V), and the shape and atoms relaxed, the pressure changes by +0.82 and −0.70 GPa, which is a bulk modulus of 37.9 GPa. Each 1% of volume changes a by 0.28%, b by 0.58% and c by 0.14%.", "The r²SCAN+rVV10 gap changes by −10 meV when squeezed and by +16 meV when stretched, so dE/d ln V is 0.65 eV and dE/dP is −17.0 meV per GPa. The two sides differ, so that slope is rough.", "The least direct gap changes by −32 meV when squeezed and by +37 meV when stretched, so its dE/d ln V is 1.74 eV and its dE/dP is −45.9 meV per GPa.", "In this method a strain lowers the structure's energy, so it is mechanically unstable, and these results are for it with its symmetry kept.", "A slope of under 1 eV in the volume is within the method's error, so even its sign is unsure.", "The remaining notes are on the crystal's structure and ground state.", "The crystal lies 19 meV per atom above another structure of this formula, a measured one (COD 9013402) in space group Fm-3m."]}, "run_times": {"this_property": ["r²SCAN+rVV10 relaxation in a fixed cell, 8 runs (4 atoms, 420 k-points): from 7 s (1 step) to 18 s (4 steps) on 4 vCPUs (AMD EPYC), summing to 98 s.", "r²SCAN+rVV10 single point with band energies, 3 runs (4 atoms, 120 k-points, bands at 65 k-points): 3 s each on 4 vCPUs (AMD EPYC), summing to 9 s.", "Together these used 7.1 vCPU-minutes."]}}